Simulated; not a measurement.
{"formula": "AgHg2NpO6", "space_group": "P-1", "property": "Mössbauer parameters", "of": {"nucleus": "237Np"}, "method": {"name": "r²SCAN+rVV10", "program": "dft", "known_error": "In our tests its isomer shifts missed 6 measured ones by 6 mm/s on average, of a range of 92."}, "notes": ["The parameters are for atoms at rest. They are calculated with harder PAW data than usual. Velocities are for the γ ray of 59.54 keV. The coupling is eQVzz, for the ground level's tabulated quadrupole moment Q of +3886 mb (Stone, IAEA, INDC(NDS)-0833, 2021).", "The isomer shift is against NpAl₂, from the density at the nucleus by a straight line that is fitted to the measured shifts of 6 sites. So few sites, of which only one is in a metal, make the known error itself unsure. The one of Np(VI) was missed by 16 mm/s when it was left out of the fit. We haven't compared this nucleus's calculated couplings with measured ones.", "Spin–orbit coupling is left out, which can move the gradients at and beside Hg and Np. In our tests it moved some heavy elements' by next to nothing, and Bi's in Bi₂Se₃ by over half.", "The remaining notes are on the crystal's structure and ground state.", "Where empty 5f levels set the gap, that in r²SCAN+rVV10 can be far narrower than a hybrid functional's, and we haven't tested it against measurement."], "caution": "The crystal's structure or ground state is in some doubt; see the notes after the results.", "structure": {"cell": {"a": 5.224, "b": 6.087, "c": 6.279, "alpha": 100.22, "beta": 118.83, "gamma": 110.61}, "sites": [["Ag", "1a", 0, 0, 0], ["Hg", "2i", 0.483, 0.1632, 0.7379], ["Np", "1g", 0, 0.5, 0.5], ["O", "2i", 0.0943, 0.8893, 0.7102], ["O", "2i", 0.1235, 0.6344, 0.2697], ["O", "2i", 0.4428, 0.5987, 0.7541]], "relaxed_in": "r²SCAN+rVV10", "starting_structure": "a calculated one from the Alexandria database"}, "values": {"sites": {"Np": {"isomer_shift_mm_per_s": -76, "quadrupole_coupling_mm_per_s": null}}}, "ground_state": {"method": "r²SCAN+rVV10", "program": "dft", "energy_above_hull_meV_per_atom": 59, "magnetic_order": "none"}, "notes_on_the_results": {"notes": ["At Np the calculation gives a quadrupole coupling eQVzz of +182.74 mm/s, from Vzz = +93.4 towards a neighbouring O and η = 0.19, with Vzz in 10²¹ V/m².", "No quadrupole coupling is given as a value, since the f shell may be partly filled, and this calculation can't be relied on for which of its orbitals are filled.", "The remaining notes are on the crystal's structure and ground state.", "The crystal's strongest bonds, judged by their lengths, formed layers before its relaxation, and now form a three-dimensional network."]}, "run_times": {"this_property": ["r²SCAN+rVV10 single point with electric field gradients (10 atoms, 252 k-points, 800 eV cutoff): 39 s on 16 vCPUs (Intel Xeon)."]}}